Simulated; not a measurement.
{"formula": "CoRe2O8·4H2O", "space_group": "P-1", "property": "relaxed structure and formation energy", "method": {"name": "r²SCAN+U+rVV10 (U = 2.3 eV on Co)", "program": "dft", "known_error": "On molecular and organic crystals with hydrogen in our tests, none with a Hubbard U, it put 14 formation energies 0.1 eV per atom below their measured enthalpies, and made volumes 5% too small, on average. Its competing phases and elements may have used any of our builds. Put on one zero, their energies agreed within 0.13 meV per atom in nine of ten, but about one magnetic run in fifty ended in another state."}, "notes": ["The values with spin–orbit coupling rest on a further run, with no atom moved and the spins started along c. All the others leave it out.", "The hull is built from a list of measured and predicted phases of these elements, in the same method. Most of those were relaxed by a learned potential and then loosely by DFT, which in a few left the potential's cell as it was.", "The energies of the metals with a U, and of O₂, F₂ and Cl₂, each have a shift that is fitted to measured formation enthalpies.", "The formation energy leaves out zero-point energy, which matters with so much hydrogen.", "A label such as O1 counts that element's sites, in the structure's order.", "Our list of phases has no other structure of this formula, so none was compared.", "In our tests on oxides, the gap in r²SCAN with a U missed measured ones by 0.5 eV on average, and was about as often too wide as too narrow.", "r²SCAN+U+rVV10 can choose the wrong magnetic order, or give one to a crystal that really has none."], "caution": "Some of these results are doubtful; see the notes after them.", "structure": {"cell": {"a": 6.842, "b": 6.263, "c": 6.992, "alpha": 65.76, "beta": 70.64, "gamma": 71.7}, "sites": [["Co", "1a", 0, 0, 0], ["Re", "2i", 0.4283, 0.6706, 0.709], ["O", "2i", 0.0215, 0.3389, 0.776], ["O", "2i", 0.1358, 0.0799, 0.1779], ["O", "2i", 0.2968, 0.8986, 0.814], ["O", "2i", 0.3053, 0.3158, 0.3866], ["O", "2i", 0.3251, 0.7148, 0.4985], ["O", "2i", 0.3946, 0.3994, 0.9079], ["H", "2i", 0.1294, 0.3347, 0.6442], ["H", "2i", 0.0988, 0.5356, 0.2677], ["H", "2i", 0.1988, -0.045, 0.2935], ["H", "2i", 0.2369, 0.1834, 0.0883]], "relaxed_in": "r²SCAN+U+rVV10 (U = 2.3 eV on Co)", "before_relaxation": {"source": "a calculated one from the Materials Project", "space_group": "P-1", "cell": {"a": 6.705, "b": 7.008, "c": 7.465, "alpha": 64.62, "beta": 69.06, "gamma": 71.25}, "sites": [["Co", "1a", 0, 0, 0], ["Re", "2i", 0.4156, 0.6765, 0.7089], ["O", "2i", 0.0104, 0.2998, 0.7772], ["O", "2i", 0.1782, 0.0719, 0.1324], ["O", "2i", 0.292, 0.8851, 0.8095], ["O", "2i", 0.3008, 0.3309, 0.3872], ["O", "2i", 0.3025, 0.7287, 0.5107], ["O", "2i", 0.3681, 0.4304, 0.9012], ["H", "2i", 0.1101, 0.302, 0.642], ["H", "2i", 0.1234, 0.5943, 0.2496], ["H", "2i", 0.1825, 0.0124, 0.2756], ["H", "2i", 0.2459, 0.1997, 0.0573]]}}, "values": {"formation_energy_eV_per_atom": -1.398, "energy_above_hull_meV_per_atom": 0, "band_gap_eV": 3.16, "gap_is_direct": true, "least_direct_gap_eV": 3.16, "density_g_per_cm3": 4.16, "volume_Å3_per_atom": 10.96, "magnetic_order": "ferromagnetic", "kind_of_order_is_decided_in_this_method": false, "net_moment_μB_per_formula_unit": 3.0, "formation_energy_with_spin_orbit_eV_per_atom": -1.392, "band_gap_with_spin_orbit_eV": 3.12, "dimensions_of_bonding": 0, "is_polar": false, "nearest_neighbours_Å": {"O–H": 0.98, "Re–O": 1.72, "Co–O": 2.06}, "neighbours": {"Co": "6 O (2 at 2.06, 2 at 2.07 and 2 at 2.08 Å) [CoO₆ octahedron, angles 84 to 96°]", "Re": "4 O (2 at 1.72, 1 at 1.73 and 1 at 1.74 Å) [ReO₄ tetrahedron]", "O1 and O2": "2 H at 0.98 Å (107° apart) and 1 Co at 2.06 to 2.07 Å", "O3": "1 Re at 1.73 Å and 1 Co at 2.08 Å (Re–O–Co 138°)", "O4, O5 and O6": "1 Re at 1.72 to 1.74 Å", "H1, H2, H3 and H4": "1 O at 0.98 Å, facing 1 O at 1.79 to 1.83 Å (O–H···O 171 to 177°)"}, "shortest_distances_of_other_pairs_Å": {"Co–Re": 3.56, "Re–Re": 4.0}, "lowest_mixture_of_other_formulas": [{"formula": "H2O", "space_group": "R-3", "share_of_atoms": 0.522, "formation_energy_eV_per_atom": -1.085, "structure_is_from": "the Materials Project"}, {"formula": "CoRe2O8", "space_group": "P-3m1", "share_of_atoms": 0.478, "formation_energy_eV_per_atom": -1.713, "structure_is_from": "the Materials Project"}], "energy_above_that_mixture_meV_per_atom": -12}, "measured": ["Measured on Co(ReO4)2(H2O)4 (phase not stated): density 3.9 g/cm³."], "notes_on_the_results": {"notes": ["DFT reaches this structure both by itself and after a learned potential has taken the relaxation's first steps. No distortion of lower symmetry was looked for, except any that an order of spins or orbitals brings, so the crystal may be unstable against one.", "Another state ties with parallel spins, which are shown by convention.", "The lowest orders that were compared lie within 1 meV per magnetic atom of each other, so in this method the crystal would order only below about 10 K, if at all, unless other pairs of spins couple more strongly.", "Through its 6 O, Co shares corners with 2 Re. Through its 4 O, Re shares a corner with 1 Co.", "The strongest bonds, judged by their lengths, form separate CoRe₂O₁₂H₈ groups, and the shortest contact between those is O–H at 1.79 Å. Between atoms other than H it is O–O at 2.76 Å.", "The formation energy is relative to Co's fitted energy, hcp Re, O₂'s fitted energy and H₂ molecules.", "The magnetic order is undecided, since the lowest states are too close to rank with confidence.", "Occupations of the d shells' natural orbitals, out of 1 for each spin, with U = 2.3 eV on Co: Co, majority 1.00 × 3, 0.99, 0.98 and minority 0.99 × 2, 0.11, 0.10, 0.03.", "The electrons with a U may settle in several states, and this is the lowest that a search found in this cell.", "The band gap is direct, at a point near k = (0.37, 0.09, −0.25). Both edges of the gap belong to the minority spin. The valence bands are as high at the zone-boundary point k = (0.5, 0, 0), to within 0.01 eV. Here k is in the reciprocal axes of the conventional cell."]}, "run_times": {"relaxation_and_ground_state": ["The learned potential PET-OMat, first guess at the structure, which DFT may not use (23 atoms): 19 s on 4 vCPUs (AMD EPYC).", "r²SCAN+U+rVV10 single point, 26 runs: from 5 s (23 atoms, 48 k-points, light settings) to 41 s (46 atoms, 60 k-points, spin-polarised, light settings) on 16 vCPUs (AMD EPYC), summing to 8.1 min.", "r²SCAN+U+rVV10 search for the lowest filling of the orbitals, 3 runs (23 atoms, spin-polarised, light settings): from 46 s to 3.4 min (both of those: 12 k-points) on 4 vCPUs (AMD EPYC), summing to 6.2 min.", "r²SCAN+U+rVV10 relaxation, 9 runs (spin-polarised): from 13 s (23 atoms, 24 k-points, 2 steps) to 60 s (46 atoms, 18 k-points, 10 steps) on 16 vCPUs (AMD EPYC), summing to 5.1 min.", "r²SCAN+U+rVV10 single point with band energies, 4 runs (23 atoms, spin-polarised): from 10 s (24 k-points, bands at 20 k-points) to 36 s (180 k-points, bands at 156 k-points) on 16 vCPUs (AMD EPYC), summing to 1.7 min.", "r²SCAN+U+rVV10+SOC single point with band energies (23 atoms, 24 k-points, bands at 20 k-points): 25 s on 16 vCPUs (AMD EPYC).", "Together these used 4.5 vCPU-hours."]}}